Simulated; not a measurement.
{"formula": "CoIr4", "space_group": "I4/m", "property": "surface energy and work function", "of": {"face": "(1 0 1)", "termination": "half a plane of Co, with Ir at 0.65 Å beneath it as cut"}, "method": {"name": "r²SCAN on a slab", "program": "dft", "known_error": "In our r²SCAN tests on four faces of Fe and Ni, work functions were 0.25 to 1.0 eV too low, and Fe's mean surface energy matched measurement; other magnets' are untested."}, "notes": ["The slab was started in the crystal's magnetic order, and no other was tried at the face.", "The surface stress is rough: in our test on one face of a metal, it went from 0.8 to 1.9 N/m with the mesh and the thickness.", "The moments are sizes, for each element's outermost atoms, however deep those lie. Each is within a sphere whose radius is about 0.4 of its atom's shortest bond, so a change in that bond at the face changes the value by that alone.", "The cut leaves half of one plane on each side, and a face that ends in a whole plane can have very different values.", "The cut breaks 32.9 Ir–Ir (2.65 to 2.72 Å) and 28.2 Co–Ir (2.66 to 2.69 Å) bonds per nm², for the two new faces together.", "The slab is bare and stoichiometric. A learned potential (PET-OMat) chose its cut and starting positions, from which r²SCAN relaxed it. A reconstruction may have been missed, and no other thickness was tried.", "The values leave out spin–orbit coupling.", "The remaining notes are on the crystal's structure and ground state.", "r²SCAN puts the magnetic metals Cr, Fe and Co too low in energy beside many of their compounds, so one that has been made can seem unstable, most of all where that element is among its competing phases.", "r²SCAN can give a metal moments that are too large, or that the real one lacks, and can choose the wrong order."], "caution": "The crystal's structure or ground state is in some doubt; see the notes after the results.", "structure": {"cell": {"a": 5.992, "c": 3.801}, "sites": [["Co", "2a", 0, 0, 0], ["Ir", "8h", 0.2015, 0.397, 0]], "relaxed_in": "r²SCAN", "starting_structure": "a calculated one from the Alexandria database", "slab": {"atoms": 80, "thickness_A": 12.8, "surface_cell": {"a": 4.64, "b": 18.38, "gamma": 94.8}}}, "values": {"surface_energy_J_per_m2": 2.91, "work_function_eV": 4.93, "tensile_surface_stress_averaged_over_directions_N_per_m": 1.9, "outer_atoms_move_out_from_slab_middle_A": {"Co": -0.19}, "moment_within_spheres_of_topmost_atoms_μB": {"Co": 2.17}, "their_moment_within_spheres_in_the_crystal_μB": {"Co": 1.97}}, "ground_state": {"method": "r²SCAN", "program": "dft", "energy_above_hull_meV_per_atom": 6, "magnetic_order": "antiferromagnetic", "kind_of_order_is_decided_in_this_method": false}, "notes_on_the_results": {"notes": ["Another cut of this face gives 2.91 J/m², as the mean of its two sides.", "The remaining notes are on the crystal's structure and ground state.", "The magnetic order is undecided, since the lowest states are too close to rank with confidence."]}, "run_times": {"this_property": ["The learned potential PET-OMat, first guess at the structure, which DFT may not use (20 atoms): 19 s on 4 vCPUs (Intel Xeon).", "The learned potential PET-OMat, screening and relaxations of candidate slabs, 3 runs (at most 96 atoms): from 50 s to 76 s (both of those: 1 face) on 16 vCPUs (AMD EPYC), summing to 3.2 min.", "r²SCAN relaxation in a fixed cell, 6 runs (spin-polarised, cell with vacuum): from 87 s (20 atoms, 100 k-points, 5 steps) to 7.5 min (80 atoms, 16 k-points, 5 steps) on 16 vCPUs (AMD EPYC), summing to 34 min.", "r²SCAN single point, 10 runs (spin-polarised): from 94 s (20 atoms, 900 k-points) to 12 min (80 atoms, 36 k-points, cell with vacuum) on 16 vCPUs (AMD EPYC), summing to 58 min.", "Together these used 25 vCPU-hours.", "These runs were for 6 cuts of its faces together."]}}